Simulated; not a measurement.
{"formula": "KLi2RhF6", "space_group": "C2/c", "property": "spin–orbit splittings at the band edges", "method": {"name": "r²SCAN with spin–orbit coupling", "program": "dft", "known_error": "In our tests on 11 semiconductors with no atom heavier than tellurium, r²SCAN's split-off energies were typically 5% under the measured ones (in Carrier and Wei, arXiv:cond-mat/0403409), while its gaps are usually too narrow, and its spin splittings have had only one test against measurement (Sakano et al., arXiv:1205.3005)."}, "notes": ["The bands, and so the gap, were made self-consistent with spin–orbit coupling, with no atom moved.", "The crystal has an inversion, which with time reversal keeps every level twofold, so no band's spins are split.", "Coordinates of k are in the reciprocal axes of the conventional cell.", "The remaining notes are on the crystal's structure and ground state.", "In our tests on compounds of Rh, Ir, Pd, Pt or Au with oxygen or a halogen, the gap in r²SCAN was typically 30 to 50% narrower than HSE06's, which may itself be too wide."], "structure": {"cell": {"a": 8.339, "b": 10.17, "c": 6.058, "beta": 91.79}, "sites": [["K", "4e", 0, 0.0833, 0.25], ["Li", "8f", 0.1462, 0.3976, 0.3334], ["Rh", "4e", 0, 0.7009, 0.25], ["F", "8f", 0.0634, 0.3056, 0.0667], ["F", "8f", 0.1433, 0.153, 0.6631], ["F", "8f", 0.1535, 0.4397, 0.67]], "relaxed_in": "r²SCAN", "starting_structure": "a calculated one from the Alexandria database"}, "values": {"r²SCAN_gap_without_the_coupling_eV": 2.64, "r²SCAN_gap_with_the_coupling_eV": 2.56, "valence_top_at": "near k = (0.17, 0.67, 0.33)", "conduction_bottom_at": "Γ", "valence_spin_splitting_meV": 0, "valence_spin_splitting_coefficient_α_eV_Å": 0, "conduction_spin_splitting_meV": 0, "conduction_spin_splitting_coefficient_α_eV_Å": 0}, "ground_state": {"method": "r²SCAN", "program": "dft", "energy_above_hull_meV_per_atom": 60, "magnetic_order": "none"}, "notes_on_the_results": {"notes": ["Without the coupling, neither edge is a threefold level that lies clear of the other bands, so no split-off energy is given."]}, "run_times": {"this_property": ["r²SCAN+SOC single point with band energies (20 atoms, 36 k-points, with a search for the band edges over many further k-points): 25 s on 16 vCPUs (Intel Xeon)."]}}